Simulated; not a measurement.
{"title": "Electromigration barriers: the Pt adatom on PtAl2(110)", "crystal": {"formula": "PtAl2", "structure": "fluorite", "space group": "Fm-3m (225)", "r²SCAN conventional cell's edges in Å, and its angles": [5.906, 5.906, 5.906, 90.0, 90.0, 90.0]}, "face": "An ideal cut, bare and relaxed, with no search for a reconstruction or segregation. It has Al and Pt outermost.", "method": "Plane-wave PAW DFT, in a periodic slab of 60 atoms, 8.3 Å thick, with its lowest layers held, about 15 Å of vacuum and a dipole correction, at the perfect crystal's lattice at 0 K, with no spin–orbit coupling or zero-point energy. The learned potential PET-MAD proposed the starting structures, and gives none of the values. Structures and vibrations are r²SCAN's, without spin, with 0.25 eV of Gaussian smearing and k-points about 0.20 Å⁻¹ apart. Energies are single points on an interpolated mesh that is twice as fine, extrapolated from 0.15 eV of smearing to none, each with a search for lower electronic and magnetic states at 0.31 Å⁻¹. PBEsol and RPBE take those structures, scaled to their own volumes of the crystal. The smooth cutoff's middle is 570 eV in r²SCAN and 360 eV in the others. The vibrations of the saddle of hop 3 were run separately, in 2 minutes on an H100, and aren't among its listed runs.", "lab_check": "This method missed its lab check. The main method differed from 11 measured barriers of a metal's own adatom, on faces of Al, Cu, Ir, Rh and W, by 22% on average (9 too high), and gave no value for 1 more. Our limit for passing is 20%. Vacancies, formation energies and compounds' faces are unchecked.", "our_tests": "In r²SCAN, on pure metals, larger slabs moved 47 defects' easiest barriers on average by 5% of their mean size (0.29 eV at most, and 8 by over 10%), their formation energies by 10% (0.22 eV, and 22), and 39 activation energies by 4% (0.28 eV, and 7). Denser k-points moved barriers and activation energies by under 1% on average, and δD's prefactor by up to twofold. Compounds' faces weren't tested so. A search can miss a lower form or route. ", "about": "As this defect travels it carries 1 Pt atom with it. A migration barrier is the highest saddle of the lowest route found on which the defect advances without end, over the lowest form that has the same atoms, which needn't lie on that route. How much it carries depends on its number too, so the activation energy adds its formation energy, with atoms taken from or given to the bulk. That is an effective energy at 300 °C, with the chemical potentials that the bulk's single defects set at the exact composition. δD is its number per area in equilibrium, with its vibrations' entropy, times its diffusion coefficient and an atom's volume, on a terrace with no steps or thermal expansion. Neither δD nor the activation energy is given where it forms for under 0.15 eV in this slab, since a face with so cheap a defect wouldn't stay as it was cut. Rates are from classical harmonic transition-state theory, with the forms in equilibrium with each other, and are poor for barriers under about 0.15 eV. All methods use r²SCAN's vibrations of all the free atoms, in which any mode under 0.5 THz counts as that, but for a saddle's unstable one. Diffusion is that of a walk on the listed hops. A hop with no prefactor of its own takes that of r²SCAN's limiting one, and a form with no vibrations of its own takes the entropy of r²SCAN's lowest. The walk's count of parallel paths can be threefold off. The temperatures stand for a working chip, an accelerated test and the hottest step in making its wiring, at zero pressure. The current's force isn't calculated here. Lengths are in Å, volumes in Å³, charges in e and moments in μB. Bader charges are rough, and are left out where the program found their basins unstable.", "search": {"about": "The potential tried the extra atom's hops, alone and in exchange with a neighbour. The defect could have at most two further misplaced atoms or empty sites, within about 5 Å, and no deeper than 1.6 Å. That width left out its displaced neighbours. A second search, from another seed, went on from the first. It sought no saddle over 7 eV. r²SCAN screened the likely hops by single points, and refined the lowest routes by climbing-image elastic bands.", "on the potential": {"forms": 4, "elastic bands": 32}, "in r²SCAN": {"single points": 13, "relaxations": 3, "elastic bands": 4}}, "effective formation energy of its lowest form, eV": {"r²SCAN": 0.07, "PBEsol": 0.06}, "supercell": [[8.3517, -5.9055, 0.0], [8.3517, 5.9055, 0.0], [0.0, 0.0, 23.0]], "top layers of the clean face, in r²SCAN": {"Al": {"mean Bader charge": 1.67}, "Pt": {"mean Bader charge": -3.26}}, "forms, with energies over each method's lowest": [{"form": 1, "energy, eV": {"r²SCAN": 0.0, "PBEsol": 0.0, "RPBE": 0.0}, "in r²SCAN": {"parts": [{"part": "Pt adatom", "height over the top": 0.08, "straight beneath": "no atom", "neighbours": {"Al": "4 at 2.59, 2 at 2.63", "Pt": "2 at 2.88, 2 at 2.95"}, "Bader charge": -2.08}], "structure": {"elements, in order": "Al16Pt8Al24Pt13", "positions": [[2.0879, 1.4764, 6.5], [10.4396, -1.4764, 6.5], [8.3517, -1.4764, 8.5879], [8.3517, -4.4292, 8.5879], [6.2638, 1.4764, 6.5], [6.2638, 4.4292, 6.5], [12.5275, -1.4764, 8.5879], [4.1758, 1.4764, 8.5879], [10.4396, 1.4764, 6.5], [2.0879, -1.4764, 6.5], [8.3517, 4.4292, 8.5879], [8.3517, 1.4764, 8.5879], [6.2638, -4.4292, 6.5], [6.2638, -1.4764, 6.5], [4.1758, -1.4764, 8.5879], [12.5275, 1.4764, 8.5879], [0.0, 0.0, 6.5], [10.4396, -2.9528, 8.5879], [4.1758, 0.0, 6.5], [6.2638, 2.9528, 8.5879], [8.3517, 0.0, 6.5], [10.4396, 2.9528, 8.5879], [12.5275, 0.0, 6.5], [6.2638, -2.9528, 8.5879], [10.4347, -4.425, 10.6672], [10.4347, -1.4804, 10.6672], [8.3827, -1.4745, 12.7554], [8.3827, -4.4307, 12.7554], [2.0624, 1.4563, 14.885], [10.4141, -1.4559, 14.885], [6.268, 1.4806, 10.6673], [6.268, 4.4252, 10.6672], [12.5268, -1.4362, 12.6915], [4.1752, 1.4366, 12.6913], [6.2871, 1.4563, 14.8849], [14.6388, -1.4559, 14.8849], [10.4349, 1.4953, 10.6877], [10.4349, 4.4104, 10.6877], [8.3192, 4.431, 12.7554], [8.3192, 1.4749, 12.7553], [10.4684, 1.3334, 14.6848], [2.1166, -1.3329, 14.6847], [6.2677, -4.4102, 10.6878], [6.2677, -1.4952, 10.6877], [4.1751, -1.4877, 12.7739], [12.5268, 1.4879, 12.7739], [14.5846, 1.3333, 14.6849], [6.233, -1.3329, 14.6848], [-0.0004, 0.0001, 10.6667], [10.4419, -2.9526, 12.7528], [-0.0011, 0.0002, 14.7786], [4.1755, -0.0219, 10.659], [6.2599, 2.953, 12.7528], [4.1747, 0.0693, 14.776], [8.3513, 0.0001, 10.6667], [10.4146, 2.9529, 12.7995], [8.3507, 0.0003, 14.7786], [12.5271, 0.022, 10.659], [6.2872, -2.9527, 12.7996], [12.5263, -0.069, 14.7761], [4.1747, 2.953, 14.8369]]}}}, {"form": 2, "energy, eV": {"r²SCAN": 1.32, "PBEsol": 1.29, "RPBE": 1.11}, "in r²SCAN": {"parts": [{"part": "Pt on Al's site", "site's depth under the top": 0.0}, {"part": "Al adatom", "height over the top": 0.61, "straight beneath": "no atom", "neighbours": {"Pt": "1 at 2.48, 1 at 2.69, 1 at 2.72", "Al": "1 at 2.69, 2 at 2.72, 1 at 3.04, 1 at 3.16"}}], "the parts' distances from each other, from an antisite's lattice site": [2.58]}}, {"form": 3, "energy, eV": {"r²SCAN": 2.1, "PBEsol": 2.27, "RPBE": 1.71}, "in r²SCAN": {"parts": [{"part": "Pt adatom", "height over the top": 1.83, "straight beneath": "no atom", "neighbours": {"Al": "2 at 2.37", "Pt": "2 at 2.74"}}]}}], "hops, with energies likewise": [{"hop": 1, "from form": 2, "to form": 2, "moves": ["Al goes 2.27 Å, from Al's site to off the sites", "Al goes 2.27 Å, from off the sites to Al's site"], "saddle, eV": {"r²SCAN": 1.69, "PBEsol": 1.6, "RPBE": 1.46}}, {"hop": 2, "from form": 2, "to form": 1, "moves": ["Al goes 2.49 Å, from off the sites to Al's site", "Pt goes 2.37 Å, from Al's site to off the sites"], "saddle, eV": {"r²SCAN": 2.23, "PBEsol": 2.18, "RPBE": 1.89}, "r²SCAN Vineyard prefactor from form 1, THz": 100.0}, {"hop": 3, "from form": 1, "to form": 1, "moves": ["Pt goes 4.18 Å"], "saddle, eV": {"r²SCAN": 2.37, "PBEsol": 2.66, "RPBE": 1.85}, "r²SCAN Vineyard prefactor from form 1, THz": 18.0}, {"hop": 4, "from form": 3, "to form": 2, "moves": ["Al goes 2.5 Å, from Al's site to off the sites", "Pt goes 2.3 Å, from off the sites to Al's site"], "saddle, eV": {"r²SCAN": 2.69, "PBEsol": 2.77, "RPBE": 2.28}, "r²SCAN Vineyard prefactor from form 1, THz": 13.0}], "directions": {"along [-110]": {"the hops in one period of r²SCAN's route, each in some orientation and sense": [2, 2, 1], "limiting hop": {"r²SCAN": 2, "PBEsol": 2, "RPBE": 3}, "migration barrier, eV": {"r²SCAN": 2.23, "PBEsol": 2.18, "RPBE": 1.85, "spread": "0.38 eV, or 18% of their mean size"}, "rates": {"r²SCAN unstable mode, i THz": 2.2, "r²SCAN Vineyard prefactor from form 1, in the fixed cell, THz": 100.0, "prefactor in a method with another limiting hop or lowest form, from r²SCAN's vibrations of those, as used, THz": {"RPBE": 18.0}, "log10 of the passages over one such saddle each way, per second, over the number of defects in the lowest form": {"100 °C": {"r²SCAN": -16.1, "PBEsol": -15.5, "RPBE": -11.7, "spread": 4.4}, "300 °C": {"r²SCAN": -5.6, "PBEsol": -5.2, "RPBE": -3.0, "spread": 2.6}, "400 °C": {"r²SCAN": -2.7, "PBEsol": -2.3, "RPBE": -0.6, "spread": 2.1}}}, "log10 of the defect's own diffusion coefficient at 300 °C, in cm²/s": {"r²SCAN": -20.4, "PBEsol": -19.9, "RPBE": -17.2}, "limiting saddle, in r²SCAN": {"moving atoms": [{"element": "Al", "off the straight line": 0.1, "neighbours": {"Pt": "1 at 2.43, 1 at 2.49, 1 at 2.79", "Al": "1 at 2.64, 1 at 2.85, 1 at 2.96"}, "Bader charge": 1.55}, {"element": "Pt", "off the straight line": 0.24, "neighbours": {"Al": "2 at 2.44, 1 at 2.64", "Pt": "1 at 2.68, 1 at 2.75"}, "Bader charge": -1.6}], "structure": {"elements, in order": "Al16Pt8Al24Pt13", "positions": [[2.0879, 1.4764, 6.5], [10.4396, -1.4764, 6.5], [8.3517, -1.4764, 8.5879], [8.3517, -4.4292, 8.5879], [6.2638, 1.4764, 6.5], [6.2638, 4.4292, 6.5], [12.5275, -1.4764, 8.5879], [4.1758, 1.4764, 8.5879], [10.4396, 1.4764, 6.5], [2.0879, -1.4764, 6.5], [8.3517, 4.4292, 8.5879], [8.3517, 1.4764, 8.5879], [6.2638, -4.4292, 6.5], [6.2638, -1.4764, 6.5], [4.1758, -1.4764, 8.5879], [12.5275, 1.4764, 8.5879], [0.0, 0.0, 6.5], [10.4396, -2.9528, 8.5879], [4.1758, 0.0, 6.5], [6.2638, 2.9528, 8.5879], [8.3517, 0.0, 6.5], [10.4396, 2.9528, 8.5879], [12.5275, 0.0, 6.5], [6.2638, -2.9528, 8.5879], [10.4343, -4.4083, 10.6784], [10.4305, -1.4976, 10.6867], [8.3483, -1.4829, 12.6874], [8.3312, -4.4472, 12.642], [10.6751, -1.3212, 14.9897], [6.2621, 1.5044, 10.7123], [6.2613, 4.3925, 10.7029], [12.5436, -1.4705, 12.7759], [4.1528, 1.4614, 12.8312], [6.3593, 1.3005, 14.7582], [14.7044, -1.2894, 14.6906], [10.4383, 1.4893, 10.6845], [10.4507, 4.4117, 10.6897], [8.3774, 4.4224, 12.7413], [8.3753, 1.437, 12.7941], [10.4569, 1.33, 14.6803], [2.1058, -1.2259, 14.6461], [6.2576, -4.4462, 10.6288], [6.251, -1.457, 10.6418], [4.203, -1.4693, 12.7464], [12.5472, 1.4827, 12.7122], [14.6954, 1.5672, 14.8551], [6.3072, -1.5393, 14.8099], [0.8004, 2.4373, 15.1857], [0.0, -0.0282, 10.6441], [10.3988, -2.9306, 12.7495], [0.0361, 0.1094, 14.7401], [4.1642, 0.0299, 10.6903], [6.2869, 2.9359, 12.8498], [4.3044, -0.1162, 14.8281], [8.3513, 0.0192, 10.6601], [10.4566, 2.9512, 12.808], [8.4242, -0.1911, 14.7837], [12.522, -0.018, 10.6638], [6.2569, -2.9562, 12.6901], [12.6645, 0.1098, 14.7619], [3.2303, 2.3198, 15.1478]]}}}, "across [-110]": {"the hops in one period of r²SCAN's route, each in some orientation and sense": [4, 2, 2, 4], "limiting hop": {"r²SCAN": 4, "PBEsol": 4, "RPBE": 4}, "migration barrier, eV": {"r²SCAN": 2.69, "PBEsol": 2.77, "RPBE": 2.28, "spread": "0.49 eV, or 19% of their mean size"}, "rates": {"r²SCAN unstable mode, i THz": 1.5, "r²SCAN Vineyard prefactor from form 1, in the fixed cell, THz": 13.0, "log10 of the passages over one such saddle each way, per second, over the number of defects in the lowest form": {"100 °C": {"r²SCAN": -23.2, "PBEsol": -24.3, "RPBE": -17.8, "spread": 6.5}, "300 °C": {"r²SCAN": -10.6, "PBEsol": -11.3, "RPBE": -7.0, "spread": 4.3}, "400 °C": {"r²SCAN": -7.0, "PBEsol": -7.7, "RPBE": -4.0, "spread": 3.7}}}, "log10 of the defect's own diffusion coefficient at 300 °C, in cm²/s": {"r²SCAN": -25.0, "PBEsol": -25.7, "RPBE": -21.5}, "limiting saddle, in r²SCAN": {"moving atoms": [{"element": "Al", "off the straight line": 0.09, "neighbours": {"Pt": "1 at 2.46, 1 at 2.53, 1 at 2.73", "Al": "1 at 2.62, 1 at 2.84, 1 at 2.96"}, "Bader charge": 1.35}, {"element": "Pt", "off the straight line": 0.22, "neighbours": {"Al": "2 at 2.46", "Pt": "1 at 2.61, 1 at 2.68"}, "Bader charge": -1.07}], "structure": {"elements, in order": "Al16Pt8Al24Pt13", "positions": [[2.0879, 1.4764, 6.5], [10.4396, -1.4764, 6.5], [8.3517, -1.4764, 8.5879], [8.3517, -4.4292, 8.5879], [6.2638, 1.4764, 6.5], [6.2638, 4.4292, 6.5], [12.5275, -1.4764, 8.5879], [4.1758, 1.4764, 8.5879], [10.4396, 1.4764, 6.5], [2.0879, -1.4764, 6.5], [8.3517, 4.4292, 8.5879], [8.3517, 1.4764, 8.5879], [6.2638, -4.4292, 6.5], [6.2638, -1.4764, 6.5], [4.1758, -1.4764, 8.5879], [12.5275, 1.4764, 8.5879], [0.0, 0.0, 6.5], [10.4396, -2.9528, 8.5879], [4.1758, 0.0, 6.5], [6.2638, 2.9528, 8.5879], [8.3517, 0.0, 6.5], [10.4396, 2.9528, 8.5879], [12.5275, 0.0, 6.5], [6.2638, -2.9528, 8.5879], [10.4328, -4.4312, 10.6852], [10.4437, -1.5138, 10.7056], [8.3437, -1.4604, 12.6932], [8.3029, -4.4459, 12.6342], [0.6681, 2.5264, 15.1612], [10.6022, -1.3345, 14.7658], [6.282, 1.4987, 10.6978], [6.253, 4.4008, 10.6985], [12.519, -1.4902, 12.7626], [4.1613, 1.4874, 12.7617], [6.3696, 1.3116, 14.6928], [14.6422, -1.2463, 14.6347], [10.4417, 1.5207, 10.7097], [10.4445, 4.424, 10.6881], [8.3426, 4.4577, 12.7533], [8.3904, 1.4639, 12.7757], [10.4274, 1.39, 14.7268], [2.054, -1.2091, 14.7029], [6.2501, -4.4369, 10.6409], [6.2659, -1.4498, 10.6314], [4.1953, -1.4213, 12.7479], [12.5234, 1.505, 12.7187], [14.5947, 1.5649, 14.8146], [6.2572, -1.4328, 14.7478], [-0.0093, -0.025, 10.6335], [10.3984, -2.9816, 12.8343], [4.1767, 0.0228, 10.66], [6.2782, 2.9418, 12.8284], [4.2714, 0.0272, 14.7911], [8.3792, 0.0153, 10.6613], [10.4495, 3.0165, 12.8532], [8.4022, -0.1458, 14.7991], [12.5093, -0.0112, 10.6726], [6.2416, -2.9178, 12.7014], [12.5781, 0.1021, 14.7556], [-0.0628, 0.1416, 14.7522], [2.1511, 0.8058, 16.1055]]}}}}, "for reference, copper's adatom on (111), calculated alike": {"migration barrier, eV": {"r²SCAN": 0.05, "PBEsol": 0.05, "RPBE": 0.05}, "activation energy, with its formation, eV": {"r²SCAN": 0.94, "PBEsol": 0.99, "RPBE": 0.75}}, "doubts": ["Some of these results are doubtful; see the notes after them."], "notes_on_the_results": {"doubts": ["In r²SCAN the Al adatom on (110) forms for under 0.15 eV, so in equilibrium this face wouldn't stay as it was cut.", "In r²SCAN the Pt adatom on (110) forms for under 0.15 eV, so in equilibrium this face wouldn't stay as it was cut."]}, "run_times": ["r²SCAN relaxation of the crystal, and its stresses in each functional, in the DFT code (3 atoms): 39 s on 16 vCPUs (AMD EPYC).", "r²SCAN relaxation of the clean face in the DFT code (15 atoms): 13 s on 16 vCPUs (AMD EPYC).", "r²SCAN relaxation (60 atoms): 20 s on one H100.", "r²SCAN single point, with a search for lower electronic states, in the DFT code, 8 runs (60 to 61 atoms): 18 to 34 s each on one H100.", "PBEsol single point, with a search for lower electronic states, in the DFT code, 8 runs (60 to 61 atoms): 11 to 16 s each on one H100.", "RPBE single point, with a search for lower electronic states, in the DFT code, 8 runs (60 to 61 atoms): 12 to 27 s each on one H100.", "r²SCAN vibrations in the DFT code, 2 runs (60 to 61 atoms): 33 to 111 s each on one H100.", "search for forms and paths on a learned potential, 2 runs (61 atoms): 634 to 857 s each on 16 vCPUs (AMD EPYC).", "r²SCAN single points on proposed structures in the DFT code, 2 runs (61 atoms): 8 to 21 s each on one H100.", "r²SCAN single points on proposed structures in the DFT code (61 atoms): 135 s on 16 vCPUs (AMD EPYC).", "r²SCAN relaxation, 3 runs (61 atoms): 51 to 64 s each on 16 vCPUs (AMD EPYC).", "r²SCAN climbing-image elastic band in the DFT code, 4 runs (61 atoms): 27 to 46 s each on one H100.", "r²SCAN vibrations, for some of the atoms, in the DFT code, 6 runs (61 atoms): 102 to 134 s each on one H100."]}